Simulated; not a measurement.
{"formula": "YZnInTe3", "space_group": "Pnma", "property": "relaxed structure and formation energy", "method": {"name": "r²SCAN+rVV10", "program": "our DFT code"}, "notes": ["A learned potential took the relaxation's first steps, and DFT finished it. No distortion of lower symmetry was looked for, except any that an order of spins or orbitals brings, so the crystal may be unstable against one.", "The values with spin–orbit coupling rest on a further run, with no atom moved. All the others leave it out. In our tests on six compounds, our DFT code and VASP differed by 0.01 eV per atom on average in the coupling's effect on the formation energy.", "The hull is built from a list of measured and predicted phases of these elements, in the same method. Most of those were relaxed by a learned potential and then loosely by DFT, which in a few left the potential's cell as it was.", "In our tests the cohesive energies of 22 transition metals missed by 0.4 eV per atom on average, and a compound carries its elements' errors in proportion.", "A label such as Te1 counts that element's sites, in the structure's order.", "Our list of phases has no other structure of this formula, so none was compared.", "Without spin–orbit coupling, a narrow gap in r²SCAN+rVV10 of a compound of Sb, Te, Hg or Tl can be too wide as well as too narrow."], "structure": {"cell": {"a": 11.464, "b": 4.308, "c": 14.998}, "sites": [["Y", "4c", 0.0162, 0.25, 0.2458], ["Zn", "4c", 0.2376, 0.25, 0.7157], ["In", "4c", 0.2739, 0.25, 0.0056], ["Te", "4c", 0.0469, 0.25, 0.6156], ["Te", "4c", 0.264, 0.25, 0.3264], ["Te", "4c", 0.4202, 0.25, 0.6086]], "relaxed_in": "r²SCAN+rVV10", "before_relaxation": {"source": "a calculated one from the Open Quantum Materials Database", "space_group": "Pnma", "cell": {"a": 11.567, "b": 4.343, "c": 15.289}, "sites": [["Y", "4c", 0.0145, 0.25, 0.2455], ["Zn", "4c", 0.2395, 0.25, 0.7159], ["In", "4c", 0.2736, 0.25, 0.0069], ["Te", "4c", 0.0476, 0.25, 0.6173], ["Te", "4c", 0.2619, 0.25, 0.3263], ["Te", "4c", 0.4222, 0.25, 0.6099]]}}, "values": {"formation_energy_eV_per_atom": -0.917, "energy_above_hull_meV_per_atom": 36, "cohesive_energy_eV_per_atom": 3.61, "band_gap_eV": 1.2, "gap_is_direct": false, "least_direct_gap_eV": 1.3, "density_g_per_cm3": 5.85, "volume_Å3_per_atom": 30.86, "magnetic_order": "none", "formation_energy_with_spin_orbit_eV_per_atom": -0.907, "band_gap_with_spin_orbit_eV": 1.11, "least_direct_gap_with_spin_orbit_eV": 1.22, "dimensions_of_bonding": 3, "is_polar": false, "nearest_neighbours_Å": {"Zn–Te": 2.64, "Y–Te": 3.07, "In–Te": 3.4}, "neighbours": {"Y": "6 Te (2 at 3.07, 2 at 3.08 and 2 at 3.09 Å) and 4 Zn (2 at 3.58 and 2 at 3.67 Å) [YTe₆ octahedron]", "Zn": "4 Te (1 at 2.64, 1 at 2.65 and 2 at 2.72 Å) and 4 Y (2 at 3.58 and 2 at 3.67 Å) [ZnTe₄ tetrahedron, angles 105 to 112°]", "In": "7 Te at 3.40 to 3.62 Å", "Te1": "1 Zn at 2.65 Å, 2 Y at 3.08 Å and 3 In (2 at 3.40 and 1 at 3.62 Å)", "Te2": "2 Zn at 2.72 Å (105° apart), 2 Y at 3.09 Å and 2 In at 3.47 Å", "Te3": "1 Zn at 2.64 Å, 2 Y at 3.07 Å and 2 In at 3.46 Å"}, "shortest_distances_of_other_pairs_Å": {"Zn–In": 3.82}, "lowest_mixture_of_other_formulas": [{"formula": "Y2Te3", "space_group": "Fddd", "share_of_atoms": 0.417, "formation_energy_eV_per_atom": -1.685, "structure_is_from": "the Materials Project"}, {"formula": "ZnTe", "space_group": "F-43m", "share_of_atoms": 0.333, "formation_energy_eV_per_atom": -0.534, "structure_is_from": "the Materials Project"}, {"formula": "In4Te3", "space_group": "Pnnm", "share_of_atoms": 0.194, "formation_energy_eV_per_atom": -0.377, "structure_is_from": "the Materials Project"}, {"formula": "In", "share_of_atoms": 0.056}], "energy_above_that_mixture_meV_per_atom": 36}, "notes_on_the_results": {"notes": ["Through its 6 Te, Y shares edges with 2 Y, 4 Zn and 4 In, and corners with 2 Y (Y–Te–Y 136°) and 6 In. Through its 4 Te, Zn shares edges with 4 Y and 3 In, and corners with 2 Zn (Zn–Te–Zn 105°) and 3 In. Through its 7 Te, In shares faces with 2 In, edges with 4 Y, 3 Zn and 2 In, and corners with 6 Y and 3 Zn.", "The formation energy is relative to hcp Y (ferromagnetic in r²SCAN+rVV10, unlike the real metal; the moments lower that metal by about 40 meV per Y atom), hcp Zn, fcc In and trigonal Te.", "No moments survive from a start with parallel spins.", "The band gap is indirect, from a point near k = (0, 0, 0.39) to the zone-boundary point k = (0, 0.5, 0.5). The least direct gap lies at a point near k = (0, 0, 0.33). Here k is in the reciprocal axes of the conventional cell."], "on_the_method": {"known_error": "On compounds with a large volume per atom in our tests, it missed measured formation enthalpies by 0.06 eV per atom and volumes by 1.7% on average. Its competing phases and elements may have used any of our builds. Put on one zero, their energies agreed within 0.13 meV per atom in nine of ten, but about one magnetic run in fifty ended in another state."}}, "run_times": {"relaxation_and_ground_state": ["The learned potential PET-MAD, first guess at the structure, which DFT may not use (24 atoms): 13 s on 4 vCPUs (AMD EPYC).", "Our DFT code, r²SCAN+rVV10 single point, 2 runs (24 atoms, 12 k-points): 20 s and 44 s (spin-polarised) on 4 vCPUs (AMD EPYC).", "Our DFT code, r²SCAN+rVV10 relaxation, 2 runs (24 atoms): 24 s (12 k-points, 7 steps) and 27 s (60 k-points, 4 steps) on 16 vCPUs (AMD EPYC).", "Our DFT code, r²SCAN+rVV10 single point with band energies, 4 runs (24 atoms, 12 k-points): from 15 s (bands at 7 k-points) to 31 s (bands at 45 k-points) on 16 vCPUs (AMD EPYC), summing to 85 s.", "Our DFT code, r²SCAN+rVV10+SOC single point with band energies (24 atoms, 12 k-points, bands at 13 k-points): 27 s on 16 vCPUs (AMD EPYC).", "Together these used 49 vCPU-minutes."]}}